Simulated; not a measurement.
{"formula": "Sm2Ti2O5S2", "space_group": "I4/mmm", "property": "an insulator's band gap by Slater's half-occupation idea, a semilocal stand-in for GW", "method": {"name": "the DFT-1/2 method, starting from the crystal as relaxed in r²SCAN", "program": "VASP 6.6.1; Quantum ESPRESSO 7.5 for the free atoms' tabulated potentials", "run_in": "PBEsol-1/2", "in_general": "Ferreira, Marques and Teles's method (2008) adds to PBEsol the change in an atom's potential on losing half an electron, cut off to give the widest gap. It is self-consistent, without spin–orbit coupling. Against Tran and Blaha's measured gaps (2017), ours average 0.3 eV too wide for 32 semiconductors (at worst 1.0), and too narrow for five wide-gap oxides (0.5), seven wide-gap halides (1.0), and copper(I) oxide and halides (0.9). Quantum ESPRESSO's atomic code gives that change in the potential, and VASP the levels. Our own scripts trim the change, add it to the PAW data, choose the shells and radii, and find the band edges.", "caveats": ["Its base functional and its rule for d shells were kept here partly because the alternatives overshot measured gaps further, and this crystal may have been among those compared.", "Our PAW files hold the 4f electrons of Sm in the core, as those of a trivalent ion, so its 4f moments and levels are left out unless a method treats that shell by name."]}, "structure": {"cell": {"a": 3.816, "c": 23.136}, "sites": [["Sm", "4e", 0, 0, 0.3344], ["Ti", "4e", 0, 0, 0.0776], ["O", "2a", 0, 0, 0], ["O", "8g", 0, 0.5, 0.0972], ["S", "4e", 0, 0, 0.2038]], "relaxed_in": "r²SCAN", "starting_structure": "a measured one from the Crystallography Open Database"}, "values": {"band_gap_in_PBEsol-1/2_in_eV": 2.34, "excess_of_the_least_direct_gap_over_the_band_gap_in_PBEsol-1/2_in_eV": 0}, "notes_on_the_results": {"notes": ["Band gap in PBEsol-1/2, by VASP, on the structure that r²SCAN gave: 2.34 eV, direct, at Γ.", "In plain PBEsol, the valence top's projection on the atoms' orbitals is 85% S p. O 2p held at least a quarter of the top at a later stage, once another shell had been corrected. Half an electron was taken from each of S 3p and O 2p.", "The radii were scanned on a coarser k-mesh, where plain PBEsol gives a gap of 0.77 eV. Each shell was scanned with the other kept shells corrected. With S 3p's potential cut off at 1.94, 2.27 and 2.66 Å, the gap is 2.22, 2.33 and 2.12 eV, against 0.82 without it, so 2.22 Å was taken, at the peak of a curve through those. With O 2p's potential cut off at 0.68, 0.79 and 0.92 Å, the gap is 2.32, 2.34 and 2.32 eV, against 2.17 without it, so 0.78 Å was taken, at the peak of a curve through those.", "With the correction, the projection is 75% S p and 20% O p at the valence top, and 96% Ti d at the conduction bottom.", "Band gap in r²SCAN itself, by our DFT code in the ground state: 1.15 eV, direct, at Γ."]}, "run_times": {"this_calculation": ["VASP, PBEsol-1/2 ground state and band-edge search, with the coarser runs that choose the correction (11 atoms, 49 k-points): 3.3 min on 16 vCPUs (Intel Xeon)."]}}